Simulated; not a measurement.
{"formula": "RbAgMn2Br6", "space_group": "C2/c", "property": "relaxed structure and formation energy", "method": {"name": "r²SCAN+U+rVV10 (U = 1.7 eV on Mn)", "program": "dft", "known_error": "On oxides and halides with a U in our tests, it missed measured formation enthalpies by 0.03 eV per atom and volumes by 2% on average. Its competing phases and elements may have used any of our builds. Put on one zero, their energies agreed within 0.13 meV per atom in nine of ten, but about one magnetic run in fifty ended in another state."}, "notes": ["A learned potential took the relaxation's first steps, and DFT finished it. No distortion of lower symmetry was looked for, except any that an order of spins or orbitals brings, so the crystal may be unstable against one.", "The hull is built from a list of measured and predicted phases of these elements, in the same method. Most of those were relaxed by a learned potential and then loosely by DFT, which in a few left the potential's cell as it was.", "The energies of the metals with a U, and of O₂, F₂ and Cl₂, each have a shift that is fitted to measured formation enthalpies.", "A label such as Br1 counts that element's sites, in the structure's order.", "The formation energy is relative to bcc Rb, fcc Ag, Mn's fitted energy and solid Br₂.", "Our list of phases has no other structure of this formula, so none was compared.", "In our tests on five chlorides and bromides, the gap in r²SCAN with a U was up to 1.5 eV too narrow.", "r²SCAN+U+rVV10 can choose the wrong magnetic order, or give one to a crystal that really has none."], "caution": "Some of these results are doubtful; see the notes after them.", "values": {"formation_energy_eV_per_atom": -1.155, "energy_above_hull_meV_per_atom": 103, "band_gap_eV": 3.32, "gap_is_direct": true, "least_direct_gap_eV": 3.32, "density_g_per_cm3": 3.95, "volume_Å3_per_atom": 32.94, "magnetic_order": "antiferromagnetic", "kind_of_order_is_decided_in_this_method": true, "net_moment_μB_per_formula_unit": 0.0, "dimensions_of_bonding": 3, "is_polar": false, "nearest_neighbours_Å": {"Mn–Br": 2.49, "Ag–Br": 2.63, "Rb–Br": 3.28}, "neighbours": {"Rb": "8 Br at 3.28 to 3.70 Å", "Ag": "4 Br (2 at 2.63 and 2 at 2.79 Å) [AgBr₄, with angles of 95, 105, 111 and 137°]", "Mn": "4 Br at 2.49 to 2.58 Å [MnBr₄ tetrahedron, angles 102 to 123°]", "Br1": "1 Mn at 2.50 Å, 1 Ag at 2.79 Å (Mn–Br–Ag 125°) and 2 Rb at 3.35 and 3.44 Å", "Br2": "1 Mn at 2.49 Å, 1 Ag at 2.63 Å (Mn–Br–Ag 140°) and 1 Rb at 3.28 Å", "Br3": "2 Mn at 2.56 and 2.58 Å (111° apart) and 1 Rb at 3.70 Å"}, "shortest_distances_of_other_pairs_Å": {"Rb–Ag": 3.96}, "lowest_mixture_of_other_formulas": [{"formula": "RbMnBr3", "space_group": "Pnma", "share_of_atoms": 0.5, "formation_energy_eV_per_atom": -1.585, "structure_is_by_analogy": true}, {"formula": "MnBr2", "space_group": "P-3m1", "share_of_atoms": 0.3, "formation_energy_eV_per_atom": -1.26}, {"formula": "AgBr", "space_group": "Fm-3m", "share_of_atoms": 0.2, "formation_energy_eV_per_atom": -0.436, "structure_is_from": "the Materials Project"}], "energy_above_that_mixture_meV_per_atom": 103}, "structure": {"cell": {"a": 14.478, "b": 12.43, "c": 7.885, "beta": 111.8}, "sites": [["Rb", "4e", 0, 0.1614, 0.25], ["Ag", "4e", 0, 0.8121, 0.25], ["Mn", "8f", 0.1871, 0.4387, 0.2142], ["Br", "8f", 0.1269, 0.0511, 0.6584], ["Br", "8f", 0.139, 0.2657, 0.0452], ["Br", "8f", 0.1235, 0.4113, 0.4771]], "relaxed_in": "r²SCAN+U+rVV10 (U = 1.7 eV on Mn)", "before_relaxation": {"source": "a calculated one from the Alexandria database", "space_group": "C2/c", "cell": {"a": 14.517, "b": 14.354, "c": 7.941, "beta": 110.73}, "sites": [["Rb", "4e", 0, 0.1228, 0.25], ["Ag", "4e", 0, 0.7722, 0.25], ["Mn", "8f", 0.1923, 0.4274, 0.1903], ["Br", "8f", 0.1243, 0.0791, 0.6947], ["Br", "8f", 0.1264, 0.2706, 0.07], ["Br", "8f", 0.1335, 0.4444, 0.458]]}}, "notes_on_the_results": {"notes": ["The crystal's relaxation moved far from the starting structure.", "Through its 4 Br, Ag shares corners with 4 Mn. Through its 4 Br, Mn shares corners with 2 Ag and 2 Mn (Mn–Br–Mn 111°). That count leaves out Rb.", "Occupations of the d shells' natural orbitals, out of 1 for each spin, with U = 1.7 eV on Mn: Mn, majority 1.00 × 4, 0.99 and minority 0.08 × 2, 0.06, 0.03 × 2.", "The band gap is direct, at Γ. The valence bands are as high at the zone-boundary point k = (0.5, 0.5, 0), to within 0.01 eV. Here k is in the reciprocal axes of the conventional cell."]}, "run_times": {"relaxation_and_ground_state": ["The learned potential PET-OMat, first guess at the structure, which DFT may not use (20 atoms): 9 s on 4 vCPUs (AMD EPYC).", "r²SCAN+U+rVV10 single point, 17 runs (spin-polarised): from 8 s (40 atoms, 6 k-points, light settings) to 41 s (20 atoms, 24 k-points, light settings) on 16 vCPUs, summing to 6.2 min.", "r²SCAN+U+rVV10 relaxation, 2 runs (20 atoms, spin-polarised): 13 s (18 k-points, 2 steps) and 55 s (12 k-points, 13 steps) on 16 vCPUs (Intel Xeon).", "r²SCAN+U+rVV10 single point with band energies, 2 runs (20 atoms, 60 k-points, spin-polarised): 79 s (bands at 36 k-points) and 1.8 min (bands at 96 k-points) on 16 vCPUs (Intel Xeon).", "Together these used 2.8 vCPU-hours."]}}